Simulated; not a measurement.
{"material": "amorphous Hf₅₉La₃₀Si₁₁ oxide", "family": "amorphous high-κ oxides", "design": {"base": "Hf", "second": "La", "second_percent": 30, "third": "Si", "third_percent": 11, "fourth": null, "fourth_percent": 0, "nitrogen": 0}, "nominal_atomic_percent": {"Hf": 20.7, "La": 10.53, "O": 64.91, "Si": 3.86}, "method": "One cell of this glass, which learned potentials quenched from the melt and DFT then relaxed. One cell's values scatter about the glass's. Springs kept the hot anions from pairing. So fast a quench leaves more disorder than a real glass has, and the composition may really crystallise or unmix. VASP then calculated the cells in r²SCAN+rVV10 at one k-point, without spin. A cell counts as relaxed if no force is over 0.15 eV/Å. A learned potential proposes how the ions follow a strain or a field, and directions in which it slides are pinned. That can leave one cell's modulus a fifth too high. The moduli are Voigt's averages, an upper bound. Neighbours are counted within 1.32 times the cation's usual distance to its three nearest anions, and their means are over the cations. The mean bond length averages each kind of bond's median. The formation energy is from the elements' crystals and molecules, whose runs had their own cutoff and k-meshes, with no correction. The electrons' responses are plain r²SCAN's. The spectrum is of independent electrons on a finer mesh, with the empty bands raised by HSE06's shift. Tauc's line is fitted where α is 30,000 to 200,000 per cm, and no gap is given where it ends well below the cells' lowest transitions. The index is at 633 nm, from ε∞ in a finite field, with that spectrum's dispersion.", "check_against_measurements": {"summary": "Against measurements on dense films and bulk glasses of oxides and oxynitrides, this method's mean error, and its root-mean-square error in a change, were: density 1% low and 5% (45 cases); Young's modulus 18% low and 21% (29 cases); index 1% high and 3% (34 cases); dielectric constant κ 3% low and 37% (76 cases); Tauc gap 13% low and 23% (31 cases, and 1 with no value). Over amorphous materials of all sorts, they were 1% high and 2% for 50 bond lengths, and 1% high and 13% for 53 coordination numbers. No formation energy or thermal conductivity was compared.", "properties": {"density": {"bar": "met", "least_change_taken_as_resolved": "12%"}, "Young's modulus": {"bar": "missed, with an error in a change of 21% (23% among films), against a bar of 11% and 64% for predicting no change", "least_change_taken_as_resolved": "26%"}, "refractive index": {"bar": "missed, with an error in a change of 4.1% among films, against a bar of 3.5% and 19% for predicting no change", "least_change_taken_as_resolved": "7%"}, "dielectric constant κ": {"bar": "missed, with an error in a change of 37% (45% among films), against a bar of 15% and 90% for predicting no change", "least_change_taken_as_resolved": "57%"}, "Tauc gap": {"bar": "missed, with an error in a change of 23%, against a bar of 9% and 39% for predicting no change", "least_change_taken_as_resolved": "26%"}, "mean bond length": {"bar": "missed, with an error in a change of 2.7% among films, against a bar of 2% and 22% for predicting no change", "least_change_taken_as_resolved": "4%"}, "mean coordination number": {"bar": "missed, with an error in a change of 13% (15% among films), against a bar of 10% and 69% for predicting no change", "least_change_taken_as_resolved": "17%"}}}, "known_limit": "In the comparison with measurements, five of nine films with much La or Zr had a calculated κ of 1.6 to 1.8 times the measured one, though two of LaLuO₃ had a third too little. So a rise in κ that comes from adding either may not be real.", "atoms_in_the_cell": {"Hf": 21, "La": 10, "O": 65, "Si": 4}, "density_g_per_cm3": 7.78, "youngs_modulus_gpa": 108.882, "mean_coordination": 6.514, "mean_bond_length_angstrom": 2.217, "formation_energy_ev_per_atom": -3.693, "bulk_modulus_gpa": 121.169, "shear_modulus_gpa": 40.32, "failures": [], "structure_from_the_learned_potential": {"cubic_cell_side_angstrom": 11.068, "positions_angstrom": {"Hf": [[5.013, 3.432, 3.726], [9.812, 10.311, 4.873], [10.385, 10.583, 0.457], [7.944, 4.819, 3.945], [10.625, 5.128, 1.728], [2.494, 9.678, 5.153], [0.381, 7.253, 10.314], [1.495, 8.472, 2.477], [2.341, 2.38, 6.754], [2.551, 5.124, 9.544], [9.958, 7.268, 4.239], [10.592, 6.587, 7.276], [5.336, 1.768, 0.905], [10.455, 3.423, 5.612], [2.448, 1.245, 10.366], [4.814, 4.701, 7.148], [4.074, 7.747, 7.819], [2.684, 3.958, 1.367], [8.098, 7.359, 0.849], [7.391, 9.865, 2.602], [7.901, 4.816, 7.511]], "La": [[4.914, 6.408, 1.41], [10.596, 3.267, 9.403], [8.827, 1.958, 2.363], [7.98, 8.739, 8.318], [4.784, 10.883, 8.445], [0.323, 10.555, 7.956], [6.219, 7.524, 5.11], [2.298, 5.486, 4.564], [1.53, 1.492, 3.281], [7.759, 1.453, 6.467]], "O": [[4.24, 5.931, 8.704], [2.916, 3.955, 7.857], [4.578, 1.289, 10.218], [4.13, 3.598, 5.608], [8.782, 6.618, 7.999], [8.199, 0.172, 3.868], [4.577, 9.92, 4.713], [0.46, 0.758, 10.281], [6.373, 5.992, 6.924], [6.567, 8.035, 2.236], [2.121, 10.248, 3.152], [3.954, 6.52, 6.153], [8.228, 4.331, 9.492], [0.423, 6.592, 2.879], [3.07, 5.72, 2.439], [8.33, 6.303, 5.237], [5.572, 0.712, 6.312], [7.357, 7.982, 10.287], [10.344, 8.208, 6.011], [0.752, 3.503, 1.918], [0.713, 5.746, 8.771], [3.083, 0.804, 5.433], [9.032, 1.702, 8.59], [2.995, 3.353, 3.32], [9.842, 6.552, 0.225], [9.827, 4.0, 3.578], [2.333, 7.915, 4.267], [8.867, 6.213, 2.652], [9.989, 4.43, 7.39], [0.438, 2.26, 7.355], [5.711, 8.696, 7.229], [8.296, 8.784, 4.279], [2.79, 9.181, 7.155], [2.658, 1.02, 8.263], [0.021, 5.745, 5.436], [9.473, 10.284, 9.541], [1.931, 3.244, 10.259], [7.095, 5.501, 0.613], [2.401, 7.546, 9.756], [10.789, 9.005, 3.464], [6.414, 0.257, 1.636], [10.887, 8.216, 8.652], [9.989, 1.562, 4.988], [0.489, 8.849, 0.572], [7.05, 3.082, 3.375], [5.892, 5.413, 3.845], [1.139, 5.537, 0.285], [2.648, 10.241, 10.317], [3.208, 8.312, 1.081], [8.255, 3.701, 5.741], [6.911, 2.82, 0.237], [8.823, 0.921, 0.093], [9.092, 10.535, 6.716], [0.716, 10.577, 5.619], [6.319, 3.475, 7.622], [10.722, 0.544, 2.082], [8.795, 9.36, 1.315], [9.235, 3.884, 0.722], [1.327, 3.228, 5.167], [3.037, 1.738, 1.195], [4.864, 3.575, 1.721], [3.79, 5.013, 11.051], [7.078, 0.068, 8.984], [5.015, 1.386, 3.746], [4.582, 8.721, 9.695]], "Si": [[8.487, 0.563, 9.606], [3.21, 8.756, 10.584], [4.664, 0.455, 4.998], [7.771, 4.163, 11.035]]}}, "structure_relaxed_by_dft": {"cubic_cell_side_angstrom": 11.031, "positions_angstrom": {"Hf": [[4.975, 3.492, 3.699], [9.833, 10.295, 4.853], [10.346, 10.55, 0.466], [7.93, 4.776, 3.994], [10.565, 5.084, 1.758], [2.513, 9.666, 5.102], [0.375, 7.208, 10.317], [1.516, 8.417, 2.462], [2.378, 2.397, 6.679], [2.553, 5.132, 9.473], [9.94, 7.241, 4.25], [10.543, 6.521, 7.284], [5.252, 1.709, 1.047], [10.456, 3.391, 5.675], [2.456, 1.261, 10.314], [4.793, 4.713, 7.096], [4.095, 7.745, 7.77], [2.649, 3.997, 1.332], [8.075, 7.325, 0.902], [7.37, 9.809, 2.646], [7.855, 4.767, 7.539]], "La": [[4.874, 6.443, 1.33], [10.56, 3.227, 9.436], [8.71, 1.928, 2.337], [7.958, 8.681, 8.316], [4.803, 10.902, 8.36], [0.386, 10.448, 7.946], [6.22, 7.508, 5.068], [2.262, 5.476, 4.542], [1.509, 1.518, 3.241], [7.772, 1.404, 6.354]], "O": [[4.254, 5.939, 8.663], [2.891, 4.002, 7.773], [4.572, 1.163, 10.294], [4.097, 3.553, 5.578], [8.742, 6.567, 8.034], [8.128, 0.161, 3.941], [4.601, 9.896, 4.58], [0.454, 0.803, 10.269], [6.365, 5.994, 6.928], [6.536, 7.992, 2.299], [2.115, 10.21, 3.111], [3.955, 6.514, 6.109], [8.11, 4.263, 9.507], [0.426, 6.546, 2.904], [3.03, 5.794, 2.389], [8.331, 6.271, 5.27], [5.568, 0.778, 6.123], [7.299, 7.93, 10.307], [10.394, 8.137, 6.014], [0.726, 3.46, 1.869], [0.693, 5.706, 8.781], [3.084, 0.804, 5.344], [9.044, 1.687, 8.509], [2.953, 3.444, 3.292], [9.802, 6.519, 0.264], [9.77, 3.947, 3.546], [2.348, 7.89, 4.256], [8.834, 6.177, 2.684], [9.94, 4.401, 7.444], [0.47, 2.303, 7.314], [5.721, 8.712, 7.173], [8.321, 8.733, 4.28], [2.809, 9.18, 7.109], [2.726, 1.097, 8.217], [0.008, 5.632, 5.45], [9.45, 10.231, 9.519], [1.946, 3.249, 10.189], [7.055, 5.469, 0.676], [2.396, 7.503, 9.714], [10.786, 8.965, 3.463], [6.481, 0.262, 1.671], [10.837, 8.16, 8.649], [9.976, 1.526, 4.985], [0.478, 8.818, 0.583], [6.987, 3.022, 3.517], [5.876, 5.402, 3.866], [1.142, 5.518, 0.312], [2.506, 10.202, 10.139], [3.206, 8.377, 1.033], [8.276, 3.678, 5.768], [6.866, 2.767, 0.387], [8.807, 0.946, 0.058], [9.114, 10.446, 6.699], [0.75, 10.551, 5.609], [6.259, 3.45, 7.576], [10.625, 0.524, 2.119], [8.774, 9.323, 1.342], [9.187, 3.86, 0.738], [1.328, 3.195, 5.106], [2.985, 1.76, 1.198], [4.823, 3.607, 1.705], [3.788, 5.006, 10.979], [7.074, 0.076, 8.891], [4.861, 1.399, 3.512], [4.558, 8.765, 9.623]], "Si": [[8.482, 0.564, 9.535], [3.165, 8.773, 10.486], [4.649, 0.48, 4.826], [7.695, 4.113, 0.029]]}}, "run_times": ["melt and quench on the learned potential PET-MAD-S 1.6 (with VASP's single points, to correct its pressure), 6 runs (97 to 102 atoms): 4,172 to 11,183 s each on 4 vCPUs (AMD EPYC, Intel Xeon).", "r²SCAN+rVV10 relaxation in VASP, 6 runs (97 to 102 atoms): 709 to 2,314 s each on 16 vCPUs (AMD EPYC, Intel Xeon).", "r²SCAN response to a field in VASP, 4 runs (97 to 102 atoms): 1,216 to 4,374 s each on 16 vCPUs (AMD EPYC, Intel Xeon).", "r²SCAN+rVV10 force constants in VASP, 4 runs (97 to 102 atoms): 734 to 1,434 s each on 16 vCPUs (AMD EPYC, Intel Xeon).", "r²SCAN+rVV10 elastic constants in VASP, 6 runs (97 to 102 atoms): 1,402 to 3,711 s each on 16 vCPUs (AMD EPYC).", "HSE06 levels in VASP, 4 runs (97 to 102 atoms): 359 to 520 s each on 16 vCPUs (AMD EPYC).", "r²SCAN optical spectrum in VASP, 4 runs (97 to 102 atoms): 882 to 1,553 s each on 16 vCPUs (AMD EPYC)."]}